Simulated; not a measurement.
{"formula": "Pt9Ga2Sn", "space_group": "P4/mmm", "property": "relaxed structure and formation energy", "method": {"name": "r²SCAN", "program": "our DFT code", "known_error": "On alloys and other crystals with few anions or none in our tests, it missed measured formation enthalpies by 0.05 eV per atom and volumes by 1.5% on average. Its competing phases and elements may have used any of our builds. Put on one zero, their energies agreed within 0.13 meV per atom in nine of ten, but about one magnetic run in fifty ended in another state."}, "notes": ["A learned potential took the relaxation's first steps, and DFT finished it. No distortion of lower symmetry was looked for, except any that an order of spins or orbitals brings, so the crystal may be unstable against one.", "The values with spin–orbit coupling rest on a further run, with no atom moved. All the others leave it out. In our tests on six compounds, our DFT code and VASP differed by 0.01 eV per atom on average in the coupling's effect on the formation energy.", "The hull is built from a list of measured and predicted phases of these elements, in the same method. Most of those were relaxed by a learned potential and then loosely by DFT, which in a few left the potential's cell as it was.", "In our tests the cohesive energies of 22 transition metals missed by 0.4 eV per atom on average, and a compound carries its elements' errors in proportion.", "The states at the Fermi level are averaged over about 0.1 eV.", "A label such as Pt1 counts that element's sites, in the structure's order.", "The formation energy is relative to fcc Pt, α-Ga and grey Sn.", "Our list of phases has no other structure of this formula, so none was compared.", "r²SCAN puts grey tin, the reference for Sn, about 0.1 eV per atom too far below white tin, the metal (against the real difference in Mehl et al., arXiv:2010.07168). So a metal's formation energy can be about 0.1 eV too high for each Sn atom, as our fit to measured intermetallics also finds, with a wide scatter. That changes its energy above the hull only where elemental Sn is a competing phase."], "values": {"formation_energy_eV_per_atom": -0.443, "energy_above_hull_meV_per_atom": 8, "cohesive_energy_eV_per_atom": 5.45, "band_gap_eV": 0.0, "states_at_fermi_level_per_eV_per_atom": 0.51, "unenhanced_sommerfeld_coefficient_mJ_per_K2_per_mol_of_atoms": 1.2, "density_g_per_cm3": 18.12, "volume_Å3_per_atom": 15.38, "magnetic_order": "none", "formation_energy_with_spin_orbit_eV_per_atom": -0.411, "band_gap_with_spin_orbit_eV": 0.0, "states_at_fermi_level_with_spin_orbit_per_eV_per_atom": 0.42, "dimensions_of_bonding": 3, "is_polar": false, "nearest_neighbours_Å": {"Pt–Ga": 2.75, "Pt–Pt": 2.75, "Pt–Sn": 2.79}, "neighbours": {"Pt1": "4 Sn at 2.79 Å and 8 Pt at 2.86 Å [cuboctahedron]", "Pt2": "4 Ga at 2.75 Å and 8 Pt (4 at 2.76 and 4 at 2.79 Å) [cuboctahedron]", "Pt3": "8 Pt (4 at 2.75 and 4 at 2.76 Å) and 4 Ga at 2.79 Å [cuboctahedron]", "Pt4": "8 Pt (2 at 2.75, 4 at 2.79 and 2 at 2.86 Å), 2 Ga at 2.77 Å and 2 Sn at 2.86 Å [cuboctahedron]", "Ga": "12 Pt (4 at 2.75, 4 at 2.77 and 4 at 2.79 Å) [cuboctahedron]", "Sn": "12 Pt (4 at 2.79 and 8 at 2.86 Å) [cuboctahedron]"}, "shortest_distances_of_other_pairs_Å": {"Ga–Ga": 3.83, "Sn–Sn": 3.95}, "lowest_mixture_of_other_formulas": [{"formula": "Pt3Ga", "space_group": "P4/mbm", "share_of_atoms": 0.556, "formation_energy_eV_per_atom": -0.48, "structure_is_from": "the Materials Project"}, {"formula": "Pt12GaSn3", "space_group": "P4/mmm", "share_of_atoms": 0.444, "formation_energy_eV_per_atom": -0.415, "structure_is_from": "Alexandria"}], "energy_above_that_mixture_meV_per_atom": 8}, "structure": {"cell": {"a": 3.948, "c": 11.841}, "sites": [["Pt", "1a", 0, 0, 0], ["Pt", "2e", 0, 0.5, 0.5], ["Pt", "2g", 0, 0, 0.337], ["Pt", "4i", 0, 0.5, 0.1748], ["Ga", "2h", 0.5, 0.5, 0.3384], ["Sn", "1c", 0.5, 0.5, 0]], "relaxed_in": "r²SCAN", "before_relaxation": {"source": "a calculated one from the Alexandria database", "space_group": "P4/mmm", "cell": {"a": 3.987, "c": 11.932}, "sites": [["Pt", "1a", 0, 0, 0], ["Pt", "2e", 0, 0.5, 0.5], ["Pt", "2g", 0, 0, 0.337], ["Pt", "4i", 0, 0.5, 0.1749], ["Ga", "2h", 0.5, 0.5, 0.3383], ["Sn", "1c", 0.5, 0.5, 0]]}}, "notes_on_the_results": {"notes": ["The relaxed crystal is itself among the listed phases, one from Alexandria.", "No lower state came from starting with parallel spins."]}, "run_times": {"relaxation_and_ground_state": ["The learned potential PET-MAD, first guess at the structure, which DFT may not use (12 atoms): 15 s on 4 vCPUs (AMD EPYC).", "Our DFT code, r²SCAN single point, 5 runs (12 atoms): from 10 s (50 k-points, spin-polarised) to 28 s (243 k-points, spin-polarised, light settings) on 4 vCPUs, summing to 96 s.", "Our DFT code, r²SCAN relaxation (12 atoms, 196 k-points, 4 steps): 8 s on 16 vCPUs (AMD EPYC).", "Our DFT code, r²SCAN single point with band energies (12 atoms, 256 k-points, bands at 126 k-points): 13 s on 16 vCPUs (AMD EPYC).", "Our DFT code, r²SCAN single point with density of states (12 atoms, 128 k-points, 1,024-point k-mesh for the density of states): 11 s on 16 vCPUs (AMD EPYC).", "Our DFT code, r²SCAN+SOC single point with density of states (12 atoms, 128 k-points, 1,024-point k-mesh for the density of states): 27 s on 16 vCPUs (AMD EPYC).", "Together these used 23 vCPU-minutes."]}}